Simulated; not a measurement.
{"formula": "TlTaS3", "space_group": "Pnma", "property": "point defect", "of": {"defect": "N on S's site", "site": ["S", "4c", 0.479, 0.25, 0.0982]}, "method": {"name": "HSE06 supercell at one k-point, with the atoms held where r²SCAN left them after a search in PBEsol, and corrected for its size", "program": "VASP 6.6.1, with our DFT code for the band gap and the permittivities, our DFT code for the step to the valence-band top, and pydefect 0.10.1 for the correction", "known_error": "Only two deep acceptors' levels were checked, which were 0.06 and 0.13 eV deeper than measured; it binds localised holes less deeply than our study in r²SCAN, by up to 2 eV in the widest gaps. Any check of this hybrid's levels against measurement, here or in the notes, used r²SCAN's step from the supercell's highest filled level to the valence-band top. None was repeated with the hybrid's own step, which is used here. That step is calculated in our DFT code, and is taken to be the same in VASP."}, "notes": ["Only the nearest neighbours are listed, so longer bonds may be left out.", "A shallow level's depth isn't the hybrid's own, since the model takes its mass and permittivity from the study in r²SCAN."], "caution": "The crystal's structure or ground state is in some doubt; see the notes after the results.", "structure": {"cell": {"a": 9.34, "b": 3.519, "c": 14.456}, "sites": [["Tl", "4c", 0.0253, 0.25, 0.1726], ["Ta", "4c", 0.3389, 0.25, 0.9305], ["S", "4c", 0.2461, 0.25, 0.7875], ["S", "4c", 0.3082, 0.25, 0.5], ["S", "4c", 0.479, 0.25, 0.0982]], "relaxed_in": "r²SCAN", "starting_structure": "a measured one from the Crystallography Open Database"}, "values": {"host_band_gap_eV": 1.09, "stable_charges": [0, -1], "further_charges_may_be_stable": true, "transition_levels": [{"charges": "0/-1", "above_valence_band_eV": null, "below_conduction_band_eV": null}]}, "ground_state": {"method": "r²SCAN", "program": "our DFT code", "energy_above_hull_meV_per_atom": 0, "magnetic_order": "none"}, "notes_on_the_results": {"notes": ["Charges from +1 to −1 were calculated, in a supercell of 60 atoms whose images lie 10.0 Å apart. There, at one mean-value k-point, away from Γ, VASP relaxed twelve defect structures with PBEsol, and then, with r²SCAN, the best at each charge that the defect held. A relaxation stops, often at its first step in the second functional, once it is predicted to gain under 4 meV more in the first or 8 meV in the second, and that gain is counted. One that runs out of steps may have up to 50 meV left. The size correction (after Kumagai and Oba) uses a static permittivity of 20 to over 200 by axis. Of three sites it is on the one that is lowest at a charge of −1, by 0.24 and 0.93 eV in PBEsol. Its other charges were started only there, and on another site its levels may differ.", "VASP then ran HSE06 on three of the defect's structures and on the perfect cell, with the atoms held. Those are the states that were stable in r²SCAN or might become so, and the hybrid hasn't tested any other charge. The valence-band top is the perfect cell's highest level, moved by HSE06's own step from its k-point to the true top, and the gap of 1.1 eV is HSE06's by our DFT code. These values leave out spin–orbit coupling, which hardly changes the ground state's gap. The step from the perfect cell's highest filled level to the valence-band top is 0.24 eV, by two HSE06 runs in our DFT code on r²SCAN's structures: the perfect supercell at its one k-point, and the crystal's own cell on a k-mesh. Having only one k-point shifts that level, usually downwards through the exact exchange, and counting the step from it cancels that error.", "As the Fermi level rises through the gap, the defect's charge goes from 0 to −1. No positive state was found to be stable in the gap (but no starting structure put a second hole into the first one's distortion).", "At a charge of −1, it has 3 Ta at 1.97 to 2.21 Å, where S had 3 Ta at 2.48 to 2.75 Å, and lies 0.6 Å off the site.", "With two or more holes, this defect may have a lower structure than the search found, since the atoms around it can then bond or move in more ways than were tried. So the values that this is likeliest to change aren't given, and the others are for the structures that were found.", "The remaining notes are on the crystal's structure and ground state.", "Without spin–orbit coupling, a narrow gap in r²SCAN of a compound of Sb, Te, Hg or Tl can be too wide as well as too narrow."]}, "run_times": {"this_property": ["Our DFT code, r²SCAN single point (20 atoms, 20 k-points): 9 s on 4 vCPUs (AMD EPYC).", "Our DFT code, r²SCAN single point (20 atoms, 84 k-points): 19 s on 4 vCPUs (AMD EPYC).", "Our DFT code, HSE06 single point with band energies (20 atoms, 32 k-points, bands at 3 k-points): 2.1 min on 32 vCPUs (AMD EPYC).", "Our DFT code, HSE06 single point (20 atoms, 32 k-points): 93 s on 32 vCPUs (AMD EPYC).", "Our DFT code, r²SCAN single point with band energies (20 atoms, 48 k-points, bands at 4 k-points): 17 s on 4 vCPUs (AMD EPYC).", "Our DFT code, r²SCAN DFPT Γ-point phonons, permittivity and Born charges with their ground state (20 atoms, 84 k-points, 384-point k-mesh for the density and further k-points of its own for the field's response): 4.6 min on 16 vCPUs (AMD EPYC).", "Our DFT code, r²SCAN DFPT Γ-point phonons with their ground state (20 atoms, 330 k-points): 4.2 min on 16 vCPUs (AMD EPYC).", "pydefect, finite-size charge corrections, 23 runs: 3 to 5 s each on 4 vCPUs, summing to 83 s.", "Our DFT code, HSE06 single point of the perfect supercell for the step to the valence-band top (60 atoms, 1 k-point): 16 s on 16 vCPUs (Intel Xeon).", "Our DFT code, HSE06 single point with band edges for the step to the valence-band top (20 atoms, 42 k-points): 75 s on 16 vCPUs (Intel Xeon).", "Its runs, timed or not, include those on the perfect crystal, and the semilocal search for the defect's structures."]}}